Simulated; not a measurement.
{"formula": "PbSn3S6", "space_group": "P2_1/m", "property": "orbital make-up of the electronic states", "method": {"name": "r²SCAN+rVV10, with Löwdin's projections of the states", "program": "our DFT code", "known_error": "In our tests on 61 crystals, our DFT code and VASP agreed within 0.05 eV on a centre and 1 point on a share nine times in ten, but another choice of orbitals often changes a share by 10 to 60% of itself, and typically moves a centre by 0.1 eV, or by 0.3 for an early metal's d and 0.7 for a metal's p."}, "notes": ["Our DFT code projects the states on free atoms' orbitals, made orthogonal by Löwdin's method, and our own script averages over energy, so counts and shares are approximate.", "A shell's centre is the mean energy of the middle 80% of its filled states, over all its element's atoms, and its marks are the means around their 10% and 90% points. Its count includes its share of the bonds, so a formally empty shell has one too.", "Energies are from the valence-band top, and states are counted down to −17 eV. A shell may have gaps between its marks, so its centre is a mean and needn't be a level. Weight in a distant band can pull a mark far out, and the centre too.", "The shares of the highest filled and the lowest empty state are means over any states that are degenerate with them. Those within 0.3 eV can differ, since a flatter band nearby can outweigh that state.", "The rest of the states lies in shells that aren't named, such as most elements' outer s, or in no orbital, as between the atoms.", "These states are calculated without spin–orbit coupling, which would split Pb 6p and Sn 5p.", "The remaining notes are on the crystal's structure and ground state.", "Without spin–orbit coupling, the gap in r²SCAN+rVV10 of a compound of Pb, Bi or Po can be far wider than the real one, as it is in PbTe and Bi₂Te₃."], "caution": "The crystal's structure or ground state is in some doubt; see the notes after the results.", "values": {"filled_shells": {"Pb 6s": {"electrons_per_atom": 1.9, "centre_eV": -7.04, "lower_mark_eV": -9.7, "upper_mark_eV": -1.5}, "Pb 6p": {"electrons_per_atom": 1.6, "centre_eV": null, "lower_mark_eV": null, "upper_mark_eV": -1.3}, "Sn 5s": {"electrons_per_atom": 1.4, "centre_eV": -7.22, "lower_mark_eV": -13.2, "upper_mark_eV": -1.8}, "Sn 5p": {"electrons_per_atom": 1.9, "centre_eV": null, "lower_mark_eV": null, "upper_mark_eV": -1.9}, "S 3p": {"electrons_per_atom": 4.6, "centre_eV": -2.9, "lower_mark_eV": -6.3, "upper_mark_eV": -1.1}}, "shares_within_0.3_eV_of_the_valence_band_top_percent": {"S 3p": 71, "Sn 5s": 11, "Sn 5p": 6, "Pb 6s": 5, "Pb 6p": 3, "the rest": 3}, "shares_within_0.3_eV_of_the_conduction_band_bottom_percent": {"S 3p": 50, "Sn 5s": 34, "Sn 5p": 5, "Pb 6p": 2, "the rest": 9}, "shares_of_the_highest_filled_state_percent": {"S 3p": 77, "Pb 6s": 7, "Sn 5s": 7, "Pb 6p": 3, "Sn 5p": 3, "the rest": 2}, "shares_of_the_lowest_empty_state_percent": {"S 3p": 49, "Sn 5s": 35, "Sn 5p": 4, "Pb 6p": 1, "Pb 6s": 1, "the rest": 9}}, "structure": {"cell": {"a": 13.116, "b": 3.78, "c": 11.358, "beta": 120.55}, "sites": [["Pb", "2e", 0.2228, 0.25, 0.4499], ["Sn", "2e", 0.2175, 0.25, 0.7645], ["Sn", "2e", 0.4763, 0.25, 0.3015], ["Sn", "2e", 0.9127, 0.25, 0.0602], ["S", "2e", 0.1346, 0.25, 0.1157], ["S", "2e", 0.4035, 0.25, 0.7435], ["S", "2e", 0.6305, 0.25, 0.5588], ["S", "2e", 0.712, 0.25, 0.0451], ["S", "2e", 0.8718, 0.25, 0.4064], ["S", "2e", 1.0178, 0.25, 0.7628]], "relaxed_in": "r²SCAN+rVV10", "starting_structure": "a calculated one from the Alexandria database"}, "ground_state": {"method": "r²SCAN+rVV10", "program": "our DFT code", "energy_above_hull_meV_per_atom": 61, "magnetic_order": "none"}, "notes_on_the_results": {"notes": ["Part of Pb 6p lies far down, among the s bands, which pull its lower mark down to −12.9 eV, and can pull its centre too, which comes out at −4.40 eV, so neither is given as a value.", "Part of Sn 5p lies far down, among the s bands, which pull its lower mark down to −13.5 eV, and can pull its centre too, which comes out at −5.90 eV, so neither is given as a value.", "The remaining notes are on the crystal's structure and ground state.", "The crystal's relaxation moved far from the starting structure."]}, "run_times": {"this_property": ["Our DFT code, r²SCAN+rVV10 single point with density of states (20 atoms, 72 k-points, 450-point k-mesh for the density of states): 57 s on 16 vCPUs (Intel Xeon)."]}}